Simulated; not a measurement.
{"material": "Pnma TiB(001) on Pm-3m YMg(100)", "family": "joints between two conductors", "design": {"substrate": "YMg", "film": "TiB", "fit": 1}, "method": "One abrupt interface between two stoichiometric slabs in vacuum, at 0 K, with the film strained to the substrate. Indices are on the axes of each space group's standard setting. Each crystal was relaxed beforehand in r²SCAN+rVV10 in VASP. The learned potential PET-MAD ranked its faces and endings, and with D3 chose the arrangement, and but for magnetic metals and some other magnets set the film's thinning and inner displacements and each slab's far face, which DFT holds as they are. r²SCAN+rVV10 in our DFT code (PAW, 480 eV, dipole correction) relaxed up to 6 Å on each side of the interface, and the same atoms of each slab alone, for up to three pairs of endings. The values are those of the pair with the highest work of separation less the cost of its two cuts, which is the potential's less what the bare slabs gain in DFT. That pair's bare film is then compared, by its shape, with a table, made once beforehand, of the substrates that this library's calculations relaxed for the same cut of its face. Here the most like of them lies clearly above the lowest in a cell that tiles this one, of those with no more paired anions. So the film is also started from that lowest slab, strained to fit, and relaxed and run in the same way as the search's. It ends 0.29 J/m² lower, so the work of separation, the film's bare levels and the contact potential are that film's.", "check_against_measurements": {"summary": "The works were compared with published values for 30 pairs. The 6 pairs of solid elements, whose values rest on estimated surface energies, were 0.27 J/m² off (root mean square), but the 24 of a metal on a carbide, nitride or boride, mostly measured as liquid drops and then raised by 28% (the median by which the solid metals' calculated surface energies exceed their liquids' measured surface tensions), were 1.3 J/m² too high on average, and their differences hardly beat predicting none (1.15 against 1.26 J/m²). The work functions of 41 faces, nearly all of elements, were 0.31 eV off, and 0.11 eV too low on average. Works between other compounds, and the distance, are unchecked. About a fifth of the library was added after this comparison: most of its magnets, ordered alloys and semimetals, every crystal of over 24 atoms, and those with Pr, Nd or a noble gas.", "properties": {"work of separation": {"bar": "missed, with an error in a change of 1.18 J/m², against a bar of 0.45 and 1.44 for predicting no change", "least_change_taken_as_resolved": "1.45 J/m²"}, "contact potential": {"bar": "missed, with an error in a change of 0.41 eV, against a bar of 0.30 and 0.82 for predicting no change", "least_change_taken_as_resolved": "0.45 eV"}}}, "warnings": ["Nothing tests how far the two crystals would react in time, or whether this interface could be grown. Other faces, endings or oxygen contents can give very different values."], "caution": "Some of these results are doubtful; see the notes after them.", "substrate": {"formula": "YMg", "space_group": "Pm-3m", "lattice_lengths_A": [3.802, 3.802, 3.802], "face": "(100)", "cells_in_the_ending": 1, "outer_planes_before_relaxing": "Mg, Y at 1.9 Å", "on_the_relaxed_bare_face": "each element's outermost atom lies at a depth of 0.0 Å for Mg and 2.0 Å for Y", "bare_work_function_eV": 3.59}, "film": {"formula": "TiB", "space_group": "Pnma", "lattice_lengths_A": [6.101, 3.047, 4.554], "face": "(001)", "cells_in_the_ending": 1, "outer_planes_before_relaxing": "B, TiB at 1.0 Å, TiB at 2.2 Å", "on_the_relaxed_bare_face": "each element's outermost atom lies at a depth of 0.0 Å for B and 0.6 Å for Ti", "note": "The lattice lengths are the unstrained crystal's, and the bare levels the strained film's.", "bare_work_function_eV": 4.2}, "fit": "4 cells of TiB(001) on 5 of YMg(100), with [120] along [012], in 72.3 Å² and 136 atoms; the film is strained by −1.4% and −1.5% in the plane and +0.7% along its normal", "values": {"work_of_separation_J_per_m2": 3.03, "shortest_distance_across_A": 2.29, "contact_potential_eV": 0.61}, "standard_errors": {"work_of_separation_J_per_m2": 0.06, "shortest_distance_across_A": 0.08, "contact_potential_eV": 0.28}, "definitions": {"work_of_separation_J_per_m2": "The energy to part the interface into two relaxed slabs, with the film still strained.", "shortest_distance_across_A": "The shortest distance between an atom of the substrate and one of the film.", "contact_potential_eV": "The film's work function less the substrate's, on the bare faces that join.", "standard_errors": "Rough allowances for tied endings or joined cells, a field in a slab, charge in r²SCAN's bands or a semimetal's gap on the k-mesh. They aren't statistical, and leave out the method's own error."}, "search": ["the learned potential PET-MAD, with D3's dispersion, relaxed 48 placings of 6 pairs of endings, and has a work of separation of 3.58 J/m² for this one, against its own bare slabs", "YMg ends, before relaxing and in one cell of its face, in Mg, Y at 1.9 Å", "TiB ends, before relaxing and in one cell of its face, in B, TiB at 1.0 Å, TiB at 2.2 Å"], "other_endings": ["with YMg ending in Y, Mg at 1.9 Å, the search's own cells rank 0.12 J/m² behind in the same DFT, and that pair was taken no further", "with YMg ending in Y, Mg at 1.9 Å and TiB ending in TiB, TiB at 1.1 Å, TiB at 2.3 Å, the search's own cells rank 0.19 J/m² behind in the same DFT, and that pair was taken no further", "another pair of endings ties with the first, in this ranking or in the potential's alone, so its values could have come first"], "bonding": "shortest distance across 2.29 Å (B–Mg, the film's atom first); contacts within 1.17 times their covalent radii and 0.7 Å of both atoms' shortest: B–Mg 22.1 per nm² at 2.29–2.62 Å, B–Y 12.4 per nm² at 2.53–2.83 Å, Ti–Mg 19.4 per nm² at 2.84–2.97 Å, Ti–Y 1.4 per nm² at 3.28 Å", "structure": {"cell_A": [[3.802, 7.605, 0.0], [-7.605, 3.802, 0.0], [0.0, 0.0, 40.32]], "symbols": "Y Mg Y Mg Y Mg Y Mg Y Mg Y Mg Y Mg Y Mg Y Mg Y Mg Y Mg Y Mg Y Mg Y Mg Y Mg Y Mg Y Mg Y Mg Y Mg Y Mg Ti Ti B B Ti Ti B B Ti Ti B B Ti Ti B B Ti Ti B B Ti Ti B B Ti Ti B B Ti Ti B B Ti Ti B B Ti Ti B B Ti Ti B B Ti Ti B B Ti Ti B B Ti Ti B B Ti Ti B B Ti Ti B B Ti Ti B B Ti Ti B B Ti Ti B B Ti Ti B B Ti Ti B B Ti Ti B B Ti Ti B B Ti Ti B B", "substrate_atoms": 40, "positions_from_the_learned_potential_A": [[-3.81, 3.8, 6.51], [-1.9, 5.71, 8.34], [-3.81, 3.81, 10.23], [-1.9, 5.7, 12.13], [-3.8, 3.8, 14.03], [-1.8, 5.69, 16.01], [-3.94, 3.73, 17.47], [-1.81, 6.0, 18.99], [-3.81, 7.61, 6.51], [-1.9, 9.51, 8.34], [-3.81, 7.61, 10.23], [-1.9, 9.51, 12.13], [-3.8, 7.6, 14.03], [-2.18, 9.38, 16.04], [-5.15, 7.89, 19.28], [-2.24, 8.87, 19.05], [-0.0, 0.0, 6.51], [-5.7, 5.71, 8.34], [-0.0, 0.0, 10.23], [-5.7, 5.7, 12.13], [0.0, 0.0, 14.03], [-5.84, 5.94, 16.15], [-7.49, 3.9, 18.46], [-4.42, 5.02, 20.2], [-0.0, 3.8, 6.51], [1.9, 5.71, 8.34], [-0.0, 3.81, 10.23], [1.9, 5.7, 12.13], [0.0, 3.8, 14.03], [1.98, 5.54, 16.13], [-0.71, 3.21, 18.56], [1.31, 6.84, 20.16], [-0.0, 7.61, 6.51], [-1.9, 1.9, 8.34], [-0.0, 7.61, 10.23], [-1.9, 1.9, 12.13], [0.0, 7.6, 14.03], [-1.72, 1.97, 15.79], [0.27, 7.84, 17.46], [-3.41, 2.12, 20.12], [-4.36, 5.01, 33.81], [-1.56, 5.95, 32.81], [-0.34, 7.93, 32.69], [-5.27, 4.71, 31.76], [-4.04, 6.7, 31.65], [-1.22, 7.64, 30.52], [-2.4, 5.66, 30.36], [-3.22, 6.98, 29.46], [-4.42, 4.99, 29.37], [-1.55, 5.95, 28.22], [-0.35, 7.93, 28.11], [-5.24, 4.72, 27.2], [-4.04, 6.7, 27.09], [-1.19, 7.65, 25.94], [-2.39, 5.67, 25.83], [-3.21, 6.98, 24.92], [-4.4, 5.0, 24.81], [-1.57, 5.94, 23.65], [-0.35, 7.93, 23.56], [-5.26, 4.72, 22.68], [-4.07, 6.71, 22.53], [-1.19, 7.64, 21.44], [-2.37, 5.68, 21.33], [-3.15, 7.01, 20.53], [-3.41, 2.16, 33.81], [-0.6, 3.09, 32.81], [0.61, 5.08, 32.69], [-0.51, 9.46, 31.76], [-3.09, 3.85, 31.65], [-0.27, 4.79, 30.52], [-1.45, 2.81, 30.36], [-2.27, 4.12, 29.46], [-3.47, 2.14, 29.37], [-0.6, 3.09, 28.22], [0.6, 5.08, 28.11], [-0.48, 9.47, 27.2], [-3.09, 3.85, 27.09], [-0.24, 4.8, 25.94], [-1.43, 2.82, 25.83], [-2.26, 4.13, 24.92], [-3.44, 2.15, 24.82], [-0.63, 3.09, 23.64], [0.59, 5.08, 23.55], [-0.5, 9.46, 22.7], [-3.1, 3.84, 22.53], [-0.25, 4.78, 21.39], [-1.42, 2.82, 21.2], [-2.22, 4.16, 20.42], [1.34, 6.91, 33.81], [-7.26, 4.05, 32.81], [-6.05, 6.03, 32.69], [0.44, 6.61, 31.76], [1.67, 8.6, 31.65], [0.68, 1.94, 30.52], [3.31, 7.57, 30.36], [-1.31, 1.27, 29.46], [1.28, 6.89, 29.37], [-7.25, 4.04, 28.22], [-6.06, 6.03, 28.11], [0.47, 6.62, 27.2], [1.66, 8.6, 27.09], [0.71, 1.95, 25.94], [3.32, 7.57, 25.82], [-1.3, 1.28, 24.92], [1.31, 6.9, 24.81], [-7.27, 4.05, 23.63], [-6.07, 6.03, 23.54], [0.45, 6.61, 22.68], [1.66, 8.6, 22.51], [0.7, 1.99, 21.36], [3.37, 7.59, 21.21], [-1.2, 1.3, 20.37], [-5.31, 7.86, 33.81], [-2.51, 8.8, 32.81], [-5.1, 3.18, 32.69], [1.39, 3.76, 31.76], [2.62, 5.75, 31.65], [-2.17, 10.49, 30.52], [-3.35, 8.52, 30.36], [-4.17, 9.83, 29.46], [-5.37, 7.84, 29.37], [-2.5, 8.8, 28.22], [-5.11, 3.18, 28.11], [1.42, 3.77, 27.2], [2.61, 5.75, 27.09], [-2.14, 10.5, 25.94], [-3.33, 8.52, 25.83], [-4.16, 9.83, 24.92], [-5.35, 7.86, 24.81], [-2.52, 8.8, 23.65], [-5.11, 3.18, 23.56], [1.39, 3.77, 22.7], [2.6, 5.74, 22.5], [-2.14, 10.52, 21.43], [-3.33, 8.54, 21.26], [-4.04, 9.86, 20.42]], "relaxed_positions_A": [[-3.81, 3.8, 6.51], [-1.9, 5.71, 8.34], [-3.81, 3.81, 10.23], [-1.9, 5.7, 12.13], [-3.8, 3.8, 14.03], [-1.81, 5.73, 16.03], [-3.94, 3.75, 17.54], [-1.81, 6.0, 19.01], [-3.81, 7.61, 6.51], [-1.9, 9.51, 8.34], [-3.81, 7.61, 10.23], [-1.9, 9.51, 12.13], [-3.8, 7.6, 14.03], [-2.16, 9.37, 16.07], [-5.11, 7.87, 19.22], [-2.21, 8.88, 19.07], [-0.0, 0.0, 6.51], [-5.7, 5.71, 8.34], [-0.0, 0.0, 10.23], [-5.7, 5.7, 12.13], [0.0, 0.0, 14.03], [-5.84, 5.91, 16.13], [-7.44, 3.9, 18.48], [-4.43, 5.01, 20.25], [-0.0, 3.8, 6.51], [1.9, 5.71, 8.34], [-0.0, 3.81, 10.23], [1.9, 5.7, 12.13], [0.0, 3.8, 14.03], [1.98, 5.58, 16.09], [-0.72, 3.22, 18.56], [1.33, 6.82, 20.21], [-0.0, 7.61, 6.51], [-1.9, 1.9, 8.34], [-0.0, 7.61, 10.23], [-1.9, 1.9, 12.13], [0.0, 7.6, 14.03], [-1.74, 1.97, 15.79], [0.33, 7.86, 17.55], [-3.42, 2.11, 20.17], [-4.37, 4.99, 33.85], [-1.56, 5.93, 32.85], [-0.35, 7.92, 32.73], [-5.27, 4.7, 31.8], [-4.04, 6.69, 31.69], [-1.22, 7.63, 30.57], [-2.4, 5.65, 30.4], [-3.22, 6.96, 29.51], [-4.42, 4.98, 29.41], [-1.55, 5.93, 28.26], [-0.36, 7.92, 28.15], [-5.24, 4.71, 27.25], [-4.05, 6.69, 27.13], [-1.19, 7.64, 25.97], [-2.39, 5.66, 25.87], [-3.21, 6.96, 24.97], [-4.4, 4.99, 24.86], [-1.57, 5.92, 23.68], [-0.35, 7.91, 23.59], [-5.26, 4.71, 22.72], [-4.08, 6.71, 22.56], [-1.19, 7.62, 21.47], [-2.37, 5.66, 21.36], [-3.16, 6.98, 20.57], [-3.42, 2.14, 33.85], [-0.61, 3.08, 32.85], [0.6, 5.07, 32.73], [-0.52, 9.45, 31.8], [-3.09, 3.84, 31.69], [-0.27, 4.78, 30.57], [-1.45, 2.8, 30.4], [-2.27, 4.11, 29.51], [-3.47, 2.13, 29.41], [-0.6, 3.08, 28.26], [0.59, 5.06, 28.15], [-0.49, 9.46, 27.25], [-3.1, 3.84, 27.13], [-0.24, 4.79, 25.97], [-1.43, 2.8, 25.86], [-2.26, 4.11, 24.96], [-3.44, 2.13, 24.86], [-0.63, 3.07, 23.67], [0.59, 5.07, 23.59], [-0.5, 9.45, 22.74], [-3.1, 3.83, 22.57], [-0.24, 4.74, 21.43], [-1.43, 2.81, 21.23], [-2.24, 4.15, 20.47], [1.34, 6.9, 33.85], [-7.26, 4.03, 32.85], [-6.05, 6.02, 32.73], [0.43, 6.6, 31.8], [1.66, 8.59, 31.69], [0.68, 1.93, 30.57], [3.3, 7.55, 30.4], [-1.32, 1.26, 29.51], [1.28, 6.88, 29.41], [-7.26, 4.03, 28.26], [-6.06, 6.02, 28.15], [0.46, 6.61, 27.25], [1.66, 8.59, 27.13], [0.71, 1.93, 25.97], [3.32, 7.56, 25.86], [-1.31, 1.26, 24.96], [1.31, 6.89, 24.86], [-7.28, 4.03, 23.66], [-6.07, 6.01, 23.59], [0.46, 6.59, 22.72], [1.66, 8.58, 22.54], [0.7, 1.99, 21.39], [3.36, 7.58, 21.24], [-1.22, 1.28, 20.42], [-5.32, 7.85, 33.85], [-2.51, 8.79, 32.85], [-5.1, 3.17, 32.73], [1.38, 3.74, 31.8], [2.61, 5.74, 31.69], [-2.17, 10.48, 30.57], [-3.35, 8.5, 30.4], [-4.17, 9.81, 29.51], [-5.37, 7.83, 29.41], [-2.5, 8.78, 28.26], [-5.11, 3.16, 28.15], [1.41, 3.76, 27.25], [2.61, 5.74, 27.13], [-2.14, 10.49, 25.97], [-3.33, 8.51, 25.86], [-4.16, 9.82, 24.96], [-5.35, 7.84, 24.86], [-2.53, 8.78, 23.68], [-5.11, 3.17, 23.6], [1.38, 3.75, 22.75], [2.61, 5.71, 22.52], [-2.15, 10.5, 21.47], [-3.31, 8.52, 21.28], [-4.07, 9.84, 20.45]], "largest_force_eV_per_A": 0.024}, "notes_on_the_results": {"warnings": ["The joined cell has rearranged, moving an atom of Y in YMg by 1.9 Å, and another search could end elsewhere.", "Alone, the slab of TiB has rearranged, moving an atom of B by 1.9 Å. Its bare levels are that slab's, and the work is measured against it.", "The joined cell is the search's own, and wasn't started again from the lower bare film, so it may not be the lowest. A lower one would have a higher work, and could have another line-up and dipole.", "The comparison with measurements had each search's own bare slabs and joined cell, so it doesn't test a work that is found this way."]}, "run_times": ["structure search with the learned potential PET-MAD and D3 (136 atoms): 248 s on 16 vCPUs (Intel Xeon).", "r²SCAN+rVV10 relaxation of a slab in our DFT code, 6 runs (40 to 136 atoms): 23 to 908 s each on 16 vCPUs (AMD EPYC, Intel Xeon).", "r²SCAN+rVV10 single point of a slab in our DFT code, 6 runs (40 to 136 atoms): 17 to 572 s each on 16 vCPUs (AMD EPYC, Intel Xeon).", "r²SCAN+rVV10 relaxation of a slab in our DFT code (136 atoms): 1,297 s on 16 vCPUs (Intel Xeon).", "r²SCAN+rVV10 single point of a slab in our DFT code (136 atoms): 1,243 s on 16 vCPUs (Intel Xeon).", "r²SCAN+rVV10 relaxation of the film that starts from the table's slab in our DFT code (96 atoms): 253 s on 16 vCPUs (Intel Xeon).", "r²SCAN+rVV10 single point of the film that starts from the table's slab in our DFT code (96 atoms): 127 s on 16 vCPUs (Intel Xeon)."]}